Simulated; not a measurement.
{"formula": "YTiS3", "space_group": "Pnma", "property": "relaxed structure and formation energy", "method": {"name": "r²SCAN", "program": "dft", "known_error": "On compounds other than oxides and halides in our tests, it missed measured formation enthalpies by 0.06 eV per atom and volumes by 1.6% on average. Its competing phases and elements may have used any of our builds. Put on one zero, their energies agreed within 0.13 meV per atom in nine of ten, but about one magnetic run in fifty ended in another state."}, "notes": ["A learned potential took the relaxation's first steps, and DFT finished it. No distortion of lower symmetry was looked for, except any that an order of spins or orbitals brings, so the crystal may be unstable against one.", "The hull is built from a list of measured and predicted phases of these elements, in the same method. Most of those were relaxed by a learned potential and then loosely by DFT, which in a few left the potential's cell as it was.", "In our tests the cohesive energies of 22 transition metals missed by 0.4 eV per atom on average, and a compound carries its elements' errors in proportion.", "The states at the Fermi level are averaged over about 0.1 eV.", "A label such as S1 counts that element's sites, in the structure's order.", "The formation energy is relative to hcp Y (ferromagnetic in r²SCAN, unlike the real metal; the moments lower that metal by about 40 meV per Y atom), ω-Ti (lower in r²SCAN than its usual form) and orthorhombic S₈.", "Our list of phases has no other structure of this formula, so none was compared.", "Without a U, r²SCAN can turn an insulating sulfide or selenide with moments into a metal, as r²SCAN did GaV₄S₈ in our tests, though most such metals had no gap in HSE06 either.", "r²SCAN can give a metal moments that are too large, or that the real one lacks, and can choose the wrong order."], "values": {"formation_energy_eV_per_atom": -1.982, "energy_above_hull_meV_per_atom": 43, "cohesive_energy_eV_per_atom": 5.52, "band_gap_eV": 0.0, "states_at_fermi_level_per_eV_per_atom": 0.15, "unenhanced_sommerfeld_coefficient_mJ_per_K2_per_mol_of_atoms": 0.34, "density_g_per_cm3": 3.9, "volume_Å3_per_atom": 19.83, "magnetic_order": "ferromagnetic", "kind_of_order_is_decided_in_this_method": true, "net_moment_μB_per_formula_unit": 1.0, "dimensions_of_bonding": 3, "is_polar": false, "nearest_neighbours_Å": {"Ti–S": 2.47, "Y–S": 2.73}, "neighbours": {"Y": "8 S (6 at 2.73 to 2.85 and 2 at 3.24 Å) [1 more S at 3.80 Å]", "Ti": "6 S (4 at 2.47 and 2 at 2.50 Å) [TiS₆ octahedron]", "S1": "2 Ti at 2.47 Å (138° apart) and 2 Y at 2.73 and 2.74 Å", "S2": "2 Ti at 2.47 and 2.50 Å (139° apart) and 3 Y (1 at 2.76, 1 at 2.85 and 1 at 3.24 Å)"}, "shortest_distances_of_other_pairs_Å": {"Y–Ti": 3.6}, "lowest_mixture_of_other_formulas": [{"formula": "Ti2S3", "space_group": "Cc", "share_of_atoms": 0.5, "formation_energy_eV_per_atom": -1.641, "structure_is_by_analogy": true}, {"formula": "Y2S3", "space_group": "Ia-3", "share_of_atoms": 0.5, "formation_energy_eV_per_atom": -2.408, "structure_is_by_analogy": true}], "energy_above_that_mixture_meV_per_atom": 43}, "structure": {"cell": {"a": 6.927, "b": 9.194, "c": 6.226}, "sites": [["Y", "4c", 0.1026, 0.25, 0.4532], ["Ti", "4a", 0, 0, 0], ["S", "4c", 0.4614, 0.25, 0.6369], ["S", "8d", 0.1863, 0.5625, 0.6747]], "relaxed_in": "r²SCAN", "before_relaxation": {"source": "a calculated one from the Alexandria database", "space_group": "Pnma", "cell": {"a": 6.918, "b": 9.207, "c": 6.227}, "sites": [["Y", "4c", 0.1057, 0.25, 0.4527], ["Ti", "4a", 0, 0, 0], ["S", "4c", 0.4652, 0.25, 0.636], ["S", "8d", 0.1863, 0.5619, 0.6737]]}}, "notes_on_the_results": {"notes": ["Through its 8 S, Y shares faces with 2 Ti, edges with 4 Y and 4 Ti, and corners with 6 Y and 2 Ti. Through its 6 S, Ti shares faces with 2 Y, edges with 4 Y, and corners with 2 Y and 6 Ti (Ti–S–Ti 138 to 139°).", "The Y₂S₃ in the mixture lies 9 meV per atom below a measured form, which is in space group P2_1/m (COD 4030479).", "It has no gap, as the valence and conduction bands overlap, by at least 0.39 eV."]}, "run_times": {"relaxation_and_ground_state": ["The learned potential PET-MAD, first guess at the structure, which DFT may not use (20 atoms): 17 s on 4 vCPUs (AMD EPYC).", "r²SCAN single point (20 atoms, 24 k-points, spin-polarised): 25 s on 4 vCPUs (AMD EPYC).", "r²SCAN single point, 26 runs: from 7 s (20 atoms, 120 k-points, light settings) to 2.6 min (80 atoms, 48 k-points, spin-polarised, light settings) on 16 vCPUs (AMD EPYC), summing to 20 min.", "r²SCAN relaxation, 2 runs (20 atoms, spin-polarised): 18 s (96 k-points, 5 steps) and 59 s (240 k-points, 4 steps) on 16 vCPUs (AMD EPYC).", "r²SCAN single point with band energies, 3 runs (20 atoms, 240 k-points, spin-polarised): from 31 s (bands at 21 k-points) to 46 s (bands at 135 k-points) on 16 vCPUs (AMD EPYC), summing to 1.9 min.", "Together these used 6.2 vCPU-hours."]}}